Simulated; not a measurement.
{"property": "formation energy and charge levels of a defect in a 2D semiconductor or insulator", "host": "monolayer MoTe₂ (2H)", "formula": "MoTe2", "defect": "Hf on a site of Mo beside an adatom of H", "symbol": "Hf_Mo–H_ad", "series": ["Atoms on a site of Mo, beside an adatom of H, in monolayer MoTe₂, with what is put in changing", "Monolayers with Hf on the site of a cation beside H as an adatom, with the host changing"], "method": "Plane-wave PAW DFT in our DFT code, on a free-standing monolayer that repeats only in its plane, with no symmetry and no vibrations. r²SCAN+rVV10 made 107 rough relaxations in a cell of 36 sites at one k-point, from different sites, remade bonds, random moves and net spins, and from the lowest neutral shapes among 120 relaxations in the learned potential PET-MAD and in another. r²SCAN+rVV10 relaxed the lowest few at each charge in the main cell of 108 sites at Γ, and HSE06, which has no dispersion here, relaxed the lowest few of those, and each charge's shape at the next. r²SCAN+rVV10 also tried HSE06's lowest. rev-vdW-DF2 relaxed only r²SCAN+rVV10's lowest, or failing that HSE06's. Each of these three functionals has its own lattice, which is held. Forces were brought under 0.025 eV/Å. The charges from −2 to +2 were tried. The screened hybrid is a single point on HSE06's structure. It is r²SCAN with a share of exact exchange that follows the sheet's calculated screening, from 5% at short range to 100% at long range. Spin–orbit coupling is only in the values that name it, which are single points with any moment along the normal. Each listed charge's lowest state in the main cell was tested by our DFT code's search for lower electronic states. A charged cell is corrected to a lone defect by our own form of the dielectric-slab correction (after Komsa and others, Phys. Rev. X 4, 031044), with r²SCAN+rVV10's static polarisabilities and the far atoms' potentials.", "lab_check_and_known_error": "This kind missed its lab check for levels, sites and ionisation energies, and passed it for the type of doping. The levels were measured by tunnelling in Mo and W dichalcogenides on substrates, while these sheets are free, and are themselves uncertain by 0.1 to 0.35 eV. With spin–orbit shifts added, HSE06's one-electron levels missed 21 measured depths by 0.30 eV on average (14% of the gap, against a mark of 10%), mostly by being shallower, and ordered 87% of clearly different pairs rightly. Its charge transition levels missed 12 by 0.29 eV (15%), the screened hybrid's by 0.27 (14%), and both ordered only 55% rightly. HSE06 had the measured type of doping in 24 of 26 cases, and the site, shape or spin in 10 of 14, some of them measured on thicker crystals, and two hosts' ionisation energies missed by 3% on average. Before doubtful measurements were set aside those were 25 of 29, 10 of 15 and, for three hosts, 6%. No formation energy was checked against a measurement. In r²SCAN+rVV10, and mostly in Mo and W dichalcogenides, a cell about twice as large moved formation energies and levels by 0.02 eV on average (under 1% of the mean energy or gap), though a shallow carrier's can move by 0.2. In that functional VASP repeated 49 formation energies to 0.02 eV on average (0.7% of their mean size), and 99 levels to under 0.01 eV (0.3% of the gap). In 59 cases from across this kind, a search with three times the starts found an HSE06 state that was over 0.1 eV lower (4% of a typical gap) at 10 of 195 charges, by up to 0.85 eV, though at none in a Mo or W dichalcogenide.", "definitions": "A defect counts as named while its guests stay near their sites and no other atom leaves its own by most of a bond. Other defects of the same atoms, such as swaps, weren't searched in full. Charge transition levels are thermodynamic, between the lowest shapes and spins found at each charge, and include the weakly screened energy of charging a sheet in vacuum. Of the band gaps, only the screened hybrid's and G₀W₀'s have that energy too, so a level just beyond another method's edge (a negative depth) can be inside a free sheet's gap. The screened hybrid's depths can be a few tenths of an eV too large, as its gap is mostly wider than G₀W₀'s and lacks spin–orbit coupling. A substrate or a dielectric would narrow the gap, and make donors and acceptors shallower. A carrier spreads over the cell if its mean weight on the outer half of the atoms is over 60% of that on all. A charge that is only such a carrier isn't counted, and a method that doesn't hold a charge has no value for its levels. A defect that is positive at mid-gap acts as a donor, and one that is negative as an acceptor, while a neutral one may still be a deep trap. There two charges are given where a level lies within 0.1 eV, and a neutral defect's spread carrier counts as given up. The screening length is 2π times the in-plane polarisability. One-electron levels are Kohn–Sham eigenvalues above that method's valence band, aligned by the far atoms with no charge correction. They're among the ten bands on either side of the last filled one, less those that spread over the cell. Without spin or spin–orbit coupling each holds two electrons. HSE06's solid reservoirs have r²SCAN+rVV10's cells, which are scaled to its own minimum unless they hold layers, chains or molecules. In a limit that is rich in one of the host's elements, the monolayer sets the other's, and no further compound is considered. A method in which the monolayer is unstable against its elements has no such limits. Heights count from the bent sheet, and nearest atoms are in Å from the defect's middle, with z along the normal. Moments are Hirshfeld's. A small v is a vacancy.", "notes": ["In HSE06 and r²SCAN+rVV10 neutral Hf_Mo–H_ad is metastable, since the same atoms are lower as another defect, which is described at the end. No barrier between them was calculated, and no other neutral value is of that form.", "Hf_Mo–H_ad(+1) has another spin within 0.05 eV in HSE06, so its spin is undecided.", "In HSE06 the level to the charge +2 lies well inside the valence band, and isn't listed.", "In r²SCAN+rVV10 the level to the charge -2 lies well inside the conduction band, and isn't listed.", "In the screened hybrid the charge +1 is stable over less than 0.15 eV, which is within the method's error."], "host_values": {"lattice_constants_Å": {"HSE06": [3.512], "r²SCAN+rVV10": [3.54], "rev-vdW-DF2": [3.538]}, "bonds_in_HSE06_Å": {"Mo–Te": [2.7]}, "band_gap_eV": {"HSE06": 1.57, "screened hybrid": 1.9, "r²SCAN+rVV10": 1.17, "rev-vdW-DF2": 1.11, "r²SCAN+rVV10 with spin–orbit coupling": 1.04, "G₀W₀ from r²SCAN, on HSE06's structure": 1.67}, "valence_band_from_the_vacuum_eV": {"HSE06": -5.22, "screened hybrid": -5.4, "r²SCAN+rVV10": -5.08, "rev-vdW-DF2": -5.08, "r²SCAN+rVV10 with spin–orbit coupling": -4.95}, "static_screening_length_in_r²SCAN+rVV10_Å": 67.6, "carriers_trapped_by_the_perfect_sheet": {"about": "In the same cells and methods, the sheet with no defect was searched for a pair of holes or of electrons that traps itself, from joined atoms and broken bonds, and in HSE06 for a single carrier, from a few distortions. A positive depth means that they are lower trapped than in the band, and a negative one that the state is metastable. No barrier to trapping was calculated, and none of this was checked against a measurement.", "states": [{"carriers": "an electron", "structure_in_HSE06": "No bond is made or broken. The largest moment is 0.78 μB, on Mo.", "transition": "(0/-1)", "below_the_conduction_band_eV": {"HSE06": -0.06, "screened hybrid": 0.02}}, {"carriers": "two electrons", "structure_in_HSE06": "No bond is made or broken. The largest moment is 0.80 μB, on Mo.", "transition": "(0/-2)", "below_the_conduction_band_eV": {"HSE06": -0.33, "screened hybrid": -0.24}}]}, "formation_energy_eV_per_formula_unit": {"HSE06": -1.0, "r²SCAN+rVV10": -0.66, "rev-vdW-DF2": -0.53}}, "formation_energy_when_neutral_eV": {"caution": "Some of these results are doubtful; see the notes after them.", "from hcp Hf, H₂ gas and bcc Mo": {"HSE06": -0.23, "r²SCAN+rVV10": -0.3, "rev-vdW-DF2": -0.11}, "on the two limits": "They are lower bounds, since a guest's own compounds with the host's elements may form first, which can raise them by several eV.", "Mo-rich, with Hf from hcp Hf and H from H₂ gas": {"HSE06": -0.23, "r²SCAN+rVV10": -0.3, "rev-vdW-DF2": -0.11}, "Te-rich, with Hf from hcp Hf and H from H₂ gas": {"HSE06": -1.23, "r²SCAN+rVV10": -0.96, "rev-vdW-DF2": -0.64}, "notes_on_the_results": {"caution": ["At the charge 0 the same atoms were 1.0 eV lower as another defect, in HSE06, which isn't counted."]}}, "energy_to_part_it_into_its_two_neutral_defects_eV": {"HSE06": 1.13, "r²SCAN+rVV10": 1.11, "rev-vdW-DF2": 1.18}, "charge_with_the_Fermi_level_at_mid_gap": {"HSE06": "-1", "screened hybrid": "-1", "r²SCAN+rVV10": "-1", "rev-vdW-DF2": "-1"}, "charges_stable_within_the_gap": {"HSE06": [0, -1], "screened hybrid": [1, 0, -1]}, "charge_transition_levels": [{"transition": "(+1/0)", "caution": "Some of these results are doubtful; see the notes after them.", "from_the_vacuum_eV": {"HSE06": -5.31, "screened hybrid": -5.26, "r²SCAN+rVV10": -5.24, "rev-vdW-DF2": -5.25}, "above_the_valence_band_eV": {"HSE06": -0.09, "screened hybrid": 0.13, "r²SCAN+rVV10": -0.17, "rev-vdW-DF2": -0.17}, "below_the_conduction_band_eV": {"HSE06": 1.66, "screened hybrid": 1.77, "r²SCAN+rVV10": 1.34, "rev-vdW-DF2": 1.28}, "notes_on_the_results": {"caution": ["At the charge 0 the same atoms were 1.0 eV lower as another defect, in HSE06, which isn't counted."]}}, {"transition": "(0/-1)", "caution": "Some of these results are doubtful; see the notes after them.", "from_the_vacuum_eV": {"HSE06": -4.6, "screened hybrid": -4.59, "r²SCAN+rVV10": -4.62, "rev-vdW-DF2": -4.67, "r²SCAN+rVV10 with spin–orbit coupling": -4.58}, "above_the_valence_band_eV": {"HSE06": 0.62, "screened hybrid": 0.81, "r²SCAN+rVV10": 0.45, "rev-vdW-DF2": 0.41, "r²SCAN+rVV10 with spin–orbit coupling": 0.37}, "below_the_conduction_band_eV": {"HSE06": 0.95, "screened hybrid": 1.1, "r²SCAN+rVV10": 0.72, "rev-vdW-DF2": 0.7, "r²SCAN+rVV10 with spin–orbit coupling": 0.67}, "notes_on_the_results": {"caution": ["At the charge 0 the same atoms were 1.0 eV lower as another defect, in HSE06, which isn't counted. At the charge -1 the same atoms were 1.0 eV lower as another defect, in r²SCAN+rVV10's rough search, which isn't counted."]}}], "agreement_of_the_methods": "HSE06, r²SCAN+rVV10 and rev-vdW-DF2 agree on the sign of the formation energy from the elements, and span 0.19 eV, or 63% of the largest. HSE06, screened hybrid, r²SCAN+rVV10 and rev-vdW-DF2 agree on its charge at mid-gap. From the vacuum, the 4 functionals' (+1/0) levels span 0.07 eV, or 4% of HSE06's gap. From the vacuum, the 4 functionals' (0/-1) levels span 0.08 eV, or 5% of HSE06's gap.", "states": [{"charge": 1, "method": "HSE06", "net_spin_μB": 2, "structure": "One Hf lies 0.07 Å sideways from a site of Mo, with 1 H at 1.98 Å, 6 Te at 2.80 (×2), 2.85, 2.87 (×2) and 2.95 Å and 6 Mo at 3.52 (×2), 3.59, 3.64, 3.68 and 3.71 Å. One H lies 1.94 Å along the normal and 0.49 Å sideways from a site of Mo, with 1 Te at 1.88 Å and 1 Hf at 1.98 Å. The Hf and the H are 1.98 Å apart.", "largest_moments_μB": ["Mo 0.46", "Mo 0.44", "Mo 0.43", "Mo 0.30", "Mo 0.14", "Mo 0.11", "Hf 0.10"], "Bader_charges_e": ["Hf +1.67", "H -0.26"], "one_electron_levels_in_the_gap_eV": {"HSE06": ["1.23: up, empty, 73% on Mo, 26% on Te", "1.50: up, empty, 64% on Mo, 32% on Te", "0.42: down, empty, 63% on Mo, 28% on Te, 7% on Hf", "0.56: down, empty, 65% on Mo, 28% on Te, 7% on Hf"]}, "charge_correction_eV": 0.63, "nearest_atoms": ["Hf -0.21 0.02 0.03", "H 0.21 -0.02 1.96", "Te 1.72 -1.14 1.93", "Te -0.28 2.22 1.87", "Te -2.17 -1.08 1.81", "Te -2.12 -1.06 -1.78", "Te 1.59 -1.07 -1.81", "Te -0.27 2.15 -1.81", "Mo 3.31 -0.01 0.05", "Mo 1.50 3.11 0.04", "Mo 1.55 -3.11 0.04", "Mo -2.05 3.17 0.01", "Mo -2.12 -3.12 0.01", "Mo -3.92 -0.04 0.00", "Te 3.25 2.05 1.82", "Te -0.29 -4.06 1.79"], "next_states_found": [{"higher_by_eV": {"HSE06": 0.0}, "net_spin_μB": 0, "structure": "One Hf lies 0.07 Å sideways from a site of Mo, with 1 H at 1.98 Å, 6 Te at 2.80 (×2), 2.86 (×3) and 2.95 Å and 6 Mo at 3.52 (×2), 3.60, 3.63 and 3.71 (×2) Å. One H lies 1.94 Å along the normal and 0.48 Å sideways from a site of Mo, with 1 Te at 1.89 Å and 1 Hf at 1.98 Å. The Hf and the H are 1.98 Å apart. Its moments are opposed (a broken-symmetry state), so this isn't a true gap between multiplets."}, {"higher_by_eV": {"HSE06": 0.06}, "net_spin_μB": 0, "structure": "One Hf lies 0.09 Å sideways from a site of Mo, with 1 H at 1.97 Å, 6 Te at 2.78, 2.85 (×2), 2.87 (×2) and 2.90 Å and 6 Mo at 3.44 (×2), 3.59 (×2) and 3.75 (×2) Å. One H lies 1.98 Å along the normal and 0.44 Å sideways from a site of Mo, with 1 Te at 1.86 Å and 1 Hf at 1.97 Å. The Hf and the H are 1.97 Å apart."}]}, {"charge": 0, "method": "HSE06", "net_spin_μB": 1, "structure": "One Hf lies 0.06 Å sideways from a site of Mo, with 1 H at 1.98 Å, 6 Te at 2.79, 2.83 (×2), 2.87 (×2) and 2.94 Å and 6 Mo at 3.50 (×2), 3.58 (×2) and 3.69 (×2) Å. One H lies 1.96 Å along the normal and 0.45 Å sideways from a site of Mo, with 1 Te at 1.85 Å and 1 Hf at 1.98 Å. The Hf and the H are 1.98 Å apart.", "largest_moments_μB": ["Mo 0.47", "Mo 0.44", "Mo 0.10", "Mo 0.09", "Mo 0.09", "Mo -0.08", "Mo -0.07"], "Bader_charges_e": ["Hf +1.66", "H -0.27"], "one_electron_levels_in_the_gap_eV": {"HSE06": ["1.37: up, empty, 70% on Mo, 28% on Te", "0.67: down, empty, 62% on Mo, 29% on Te, 8% on Hf"], "r²SCAN+rVV10 with spin–orbit coupling": ["0.19: empty"]}, "nearest_atoms": ["Hf -0.15 0.12 0.05", "H 0.15 -0.12 1.99", "Te 1.79 -0.99 1.95", "Te -2.11 -0.94 1.85", "Te -0.20 2.35 1.84", "Te -0.19 2.29 -1.79", "Te -2.04 -0.91 -1.79", "Te 1.65 -0.91 -1.82", "Mo 3.35 0.16 0.05", "Mo 1.58 -2.91 0.05", "Mo 1.61 3.25 0.03", "Mo -1.99 -2.95 0.03", "Mo -1.95 3.34 0.01", "Mo -3.84 0.09 0.01", "Te -0.20 -3.92 1.82", "Te 3.33 2.21 1.82"], "next_states_found": [{"higher_by_eV": {"HSE06": 0.16}, "net_spin_μB": 1, "structure": "One Hf lies 0.07 Å sideways from a site of Mo, with 6 Te at 2.81 (×3) and 2.83 (×3) Å and 6 Mo at 3.50, 3.54 (×2), 3.62, 3.68 and 3.71 Å. One H lies 0.02 Å beyond the sheet's outer plane of atoms, in line with a site of Mo along the normal, with 1 Mo at 1.72 Å. The Hf and the H are 4.05 Å apart."}]}, {"charge": -1, "method": "HSE06", "net_spin_μB": 0, "structure": "One Hf lies on a site of Mo, with 1 H at 1.97 Å, 6 Te at 2.81 (×2), 2.83, 2.85 and 2.90 (×2) Å and 6 Mo at 3.56 (×4) and 3.60 (×2) Å. One H lies 1.92 Å along the normal and 0.46 Å sideways from a site of Mo, with 1 Hf at 1.97 Å and 1 Te at 2.03 Å. The Hf and the H are 1.97 Å apart.", "Bader_charges_e": ["Hf +1.65", "H -0.24"], "one_electron_levels_in_the_gap_eV": {"HSE06": ["0.14 (×2): filled, 69% on Mo, 26% on Te"], "r²SCAN+rVV10 with spin–orbit coupling": ["0.12 (×2): filled"]}, "charge_correction_eV": 0.65, "nearest_atoms": ["Hf 0.01 0.22 0.03", "H -0.01 -0.22 1.95", "Te -1.93 -0.87 1.89", "Te 1.94 -0.87 1.89", "Te 0.01 2.41 1.85", "Te 0.01 2.36 -1.81", "Te 1.85 -0.83 -1.81", "Te -1.83 -0.83 -1.81", "Mo -3.55 0.23 0.03", "Mo 3.57 0.23 0.03", "Mo 1.82 -2.85 0.04", "Mo -1.80 -2.85 0.04", "Mo 1.79 3.34 0.02", "Mo -1.77 3.34 0.02", "Te 0.01 -3.82 1.80"], "next_states_found": [{"higher_by_eV": {"HSE06": 0.21}, "net_spin_μB": 0, "structure": "One Hf lies on a site of Mo, with 6 Te at 2.79 and 2.82 (×5) Å and 6 Mo at 3.55 (×2), 3.58 and 3.60 (×3) Å. One H lies 0.03 Å beyond the sheet's outer plane of atoms, in line with a site of Mo along the normal, with 1 Mo at 1.74 Å. The Hf and the H are 3.97 Å apart."}]}], "lowest_neutral_shapes_of_the_search": [{"method": "r²SCAN+rVV10, roughly, in the small cell", "above_the_lowest_eV": 0.0, "net_spin_μB": 1, "structure": "One Hf lies 0.08 Å sideways from a site of Mo, with 1 H at 1.96 Å, 6 Te at 2.79, 2.83, 2.85 (×2), 2.89 and 2.91 Å and 6 Mo at 3.51 (×2), 3.58, 3.61, 3.67 and 3.72 Å. One H lies 1.93 Å along the normal and 0.48 Å sideways from a site of Mo, with 1 Te at 1.93 Å and 1 Hf at 1.96 Å. The Hf and the H are 1.96 Å apart."}, {"method": "r²SCAN+rVV10, roughly, in the small cell", "above_the_lowest_eV": 0.13, "net_spin_μB": 1, "structure": "One Hf lies 0.08 Å sideways from a site of Mo, with 6 Te at 2.80 (×2) and 2.83 (×4) Å and 6 Mo at 3.51, 3.55 (×2), 3.62 and 3.71 (×2) Å. One H lies 0.00 Å beyond the sheet's outer plane of atoms, in line with a site of Mo along the normal, with 1 Mo at 1.72 Å. The Hf and the H are 4.10 Å apart."}, {"method": "r²SCAN+rVV10, roughly, in the small cell", "above_the_lowest_eV": 0.23, "net_spin_μB": 1, "structure": "One Hf lies 0.22 Å sideways from a site of Mo, with 6 Te at 2.76, 2.78, 2.82 (×3) and 2.87 Å and 5 Mo at 3.36, 3.45, 3.49, 3.69 and 3.84 Å. One H lies 1.44 Å beyond the sheet's outer plane of atoms, leaning from its nearest atom, with 1 Te at 1.68 Å. The Hf and the H are 4.19 Å apart."}], "the_same_neutral_atoms_as_another_defect": {"lower_by_eV": {"HSE06": 0.97, "r²SCAN+rVV10": 0.97}, "method": "HSE06", "net_spin_μB": 1, "structure": "One Hf lies 0.06 Å sideways from a site of Mo, with 1 H at 2.19 Å, 6 Te at 2.81 (×2), 2.83 (×2) and 2.85 (×2) Å and 6 Mo at 3.48, 3.50, 3.55, 3.57 and 3.67 (×2) Å. One H lies in the sheet's middle plane, in a hollow, with 2 Mo at 1.94 Å and 1 Hf at 2.19 Å. The Hf and the H are 2.18 Å apart."}, "run_times": ["r²SCAN+rVV10 single point in our DFT code (36 atoms): 14 s on 4 vCPUs (AMD EPYC).", "r²SCAN+rVV10 rough relaxations of the search, up to eight in turn, in our DFT code, 16 runs (37 atoms): 129 to 1,592 s each on 4 vCPUs (AMD EPYC 9755).", "relaxations with a learned potential, and not DFT (37 atoms): 8 s on one shared H100.", "relaxations with the learned potential PET-MAD, and not DFT (37 atoms): 68 s on 16 vCPUs (AMD EPYC).", "r²SCAN+rVV10 single point in our DFT code, 5 runs (108 to 109 atoms): 46 to 248 s each on 16 vCPUs (AMD EPYC, AMD EPYC 9755, Intel Xeon 6975P-C).", "r²SCAN+rVV10 relaxation in our DFT code, 19 runs (109 atoms): 180 to 1,312 s each on 16 vCPUs (AMD EPYC 9755, Intel Xeon 6975P-C, Intel Xeon Platinum 8488C).", "HSE06 single point in our DFT code (108 atoms): 408 s on 16 vCPUs (AMD EPYC).", "HSE06 relaxation in our DFT code, 16 runs (109 atoms): 18 to 80 s each on one H100.", "r²SCAN+rVV10 search for a lower electronic state in our DFT code, 5 runs (109 atoms): 915 to 2,627 s each on 16 vCPUs (AMD EPYC 9755, Intel Xeon 6975P-C, Intel Xeon Platinum 8488C).", "HSE06 search for a lower electronic state in our DFT code, 5 runs (109 atoms): 83 to 99 s each on one H100.", "screened hybrid single point in our DFT code (108 atoms): 43 s on one H200.", "screened hybrid single point with a search for a lower electronic state in our DFT code, 4 runs (109 atoms): 67 to 199 s each on one H100.", "rev-vdW-DF2 single point in our DFT code (108 atoms): 52 s on 16 vCPUs (AMD EPYC).", "rev-vdW-DF2 relaxation with a search for a lower electronic state in our DFT code, 4 runs (109 atoms): 196 to 781 s each on 16 vCPUs (Intel Xeon 6975P-C).", "r²SCAN+rVV10 spin–orbit single point in our DFT code (108 atoms): 17 s on one H100.", "r²SCAN+rVV10 spin–orbit single point with a search for a lower electronic state in our DFT code, 3 runs (109 atoms): 31 to 95 s each on one H100."]}